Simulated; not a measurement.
{"formula": "Ni4InSi", "space_group": "Pmc2_1", "property": "optical response and colour of a metal", "method": {"name": "r²SCAN", "program": "dft", "known_error": "In our tests on 21 metals, its reflectance near 633 nm missed the measured one by 4 percentage points in the median, but by 19 to 28 in copper, TiN and AuAl₂, and in an earlier test by 38 in VN."}, "notes": ["The spectrum is that of independent particles, without local fields or spin–orbit coupling. The free electrons' damping isn't calculated, but taken as 0.1 eV. The transitions between bands are smeared by 0.1 eV, and their lifetimes, which would smooth peaks and dips, are left out.", "A reflectance is a flat surface's at normal incidence, and the colour is that of its mirror reflection in daylight. They and ε are means over polarisations. The film is free-standing and has that mean ε, and the sunlight is AM1.5G. The sphere is far smaller than the wavelength, and a value for a range is a mean over photon energy.", "The lowest plasmon is taken as the first energy at which ε₁ rises through zero with an ε₂ under 2, or under 5 if that zero is sharp. The strongest peak of energy loss can lie far higher. Over 8 eV ε₁ often grazes zero, so the plasmon can be many eV wide, and another zero could have counted. Its energy hasn't been tested against measurement."], "structure": {"cell": {"a": 3.826, "b": 7.533, "c": 5.075}, "sites": [["Ni", "2a", 0, 0.0333, 0], ["Ni", "2a", 0, 0.2812, 0.3659], ["Ni", "2b", 0.5, 0.1588, 0.6833], ["Ni", "2b", 0.5, 0.4499, 0.1526], ["In", "2a", 0, 0.3626, 0.849], ["Si", "2b", 0.5, 0.1401, 0.2308]], "relaxed_in": "r²SCAN", "starting_structure": "a guess, made by putting other elements into a structure that a learned potential had relaxed, and scaling its cell"}, "values": {"unscreened_plasma_energy_of_free_electrons_eV": 2.86, "least_unscreened_plasma_energy_over_polarisations_eV": 2.31, "polarisation_of_plasmon_and_onset": "along a", "lowest_plasmon_eV": 17.25, "interband_onset_eV": null, "reflectance_percent": {"450 nm": 45, "550 nm": 53, "633 nm": 58, "650 nm": 59}, "permittivity_at_633_nm": {"ε1": -5.1, "ε2": 17}, "interband_ε2": {"0.5 eV": 60, "0.75 eV": 81, "1 eV": 55, "1.25 eV": 32, "1.5 eV": 27, "2 eV": 16, "3 eV": 9.7, "5 eV": 9.5}, "plasmonic_quality_−ε1/ε2_at_633_nm": 0.3, "colour_CIELAB": {"L*": 78, "a*": 1, "b*": 8, "C*": 8}, "sunlight_absorbed_by_an_opaque_piece_percent": 40, "daylight_through_a_10_nm_film_percent": 30, "width_of_hyperbolic_range_eV": 0.0, "absorption_of_a_small_sphere_in_water_um2_per_um3": {"400 to 700 nm": 21, "700 to 1350 nm": 4.7}, "mean_interband_ε2_from_800_to_2500_nm": 51}, "ground_state": {"method": "r²SCAN", "program": "dft", "energy_above_hull_meV_per_atom": 108, "magnetic_order": "none"}, "notes_on_the_results": {"notes": ["The free electrons' plasma energy is 2.86 eV (3.6 along a, 2.5 along b and 2.3 along c). The plasmon is given for light polarised along a, where the crystal conducts best. That polarisation's ε₁ first rises through zero at 0.54 eV, but with an ε₂ of 60 that is too damped to count as a plasmon. The lowest zero that is sharp, or has little loss, is the plasmon at 17.25 eV.", "Up to 8 eV, the mean ε₂ of the transitions between bands has a local peak of 81 at 0.8 eV. For light polarised along a, the ε₂ of the transitions between bands is already over 1 at 0.3 eV, the lowest energy that is looked at, so no onset is given. A clear window, in which it stays under 1 just above the plasmon, is looked for only where the plasmon lies under 5 eV.", "At 633 nm, depending on the polarisation, it reflects 57% along a, 61% along b and 56% along c, a contrast of 5 points.", "The absorption of a small sphere of it in water has no strong, clear peak between 0.5 and 5 eV, but rises to 45 μm² per μm³ by 5 eV. The sphere's plasmon needs ε₁ near −3.5 and a small ε₂.", "From 5.41 eV to 5.91 eV, ε₁ is negative for one polarisation and positive for another, and that is the widest of several such stretches. But to count as hyperbolic it has to be larger in size than ε₂ in both, and no such range is 0.05 eV wide. Within that stretch it comes nearest at 5.48 eV, where ε is 0.23 + 8.7i along a, 0.01 + 8.8i along b and −0.28 + 9.6i along c."]}, "run_times": {"this_property": ["r²SCAN single point with independent-particle optics (12 atoms, 384 k-points, 192-point k-mesh for the optics, 178 bands, k·p interpolation between the k-points): 1.9 min on 4 vCPUs (AMD EPYC)."]}}